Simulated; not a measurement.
{"property": "migration barrier of a dopant or an impurity", "host": "ZnTe", "host_structure": "zinc-blende", "guest": "B", "defect": "interstitial B", "charge": 1, "unpaired_electrons": 0, "choice_of_charge": "A rough first look in r²SCAN tried the charges +3, +1 and −1. This one was taken as the lowest of those over part of the gap. It needn't be the stable one at a given Fermi level.", "definition": "The highest point of the lowest path that was found on which the guest can travel without end in at least one direction, counted from the defect's lowest form (a form is a relaxed local minimum), at a fixed charge and spin. As for diffusion in equilibrium, the path needn't pass through that form, though a guest that starts there has to get out of it first. The guest may take a host atom's site while that atom stays beside it (within 3.3 Å for the lowest form, unless the path has a lower one, and about 4.7 Å on the way, or 0.3 Å more in the larger cell). It leaves out the energy to form the defect, and any trapping at others.", "method": "Plane-wave PAW DFT in our DFT code, on the host's r²SCAN lattice, with the supercell fixed and all atoms free. Forms were relaxed from many starts and joined by climbing-image elastic bands, in r²SCAN at 420 eV, in 64 sites with 2×2×2 k-points. The search then went on from its low forms and hops in 128 sites with one mean-value k-point. In all it took 87 relaxations and 52 bands in r²SCAN. r²SCAN's barrier is from single points on the deciding structures, at 520 eV with 2×2×2 k-points. HSE06's adds to each of those the change from r²SCAN to HSE06 in the 64-site cell, where both relaxed the forms and the bands. HSE06 had no search of its own. The barrier has no spin polarisation. Single points at 420 eV, with the searches' k-points, then tested the lowest form and the highest saddle against r²SCAN's triplet and, if that lay under 2.5 eV above, against a start with opposite spins. Warnings about magnetism can come from those. A charged cell has a uniform background, and no correction, which would nearly cancel in a barrier. There is no zero-point, thermal, spin–orbit or added dispersion term.", "known_errors": "Against measured barriers of interstitials, r²SCAN missed 13 in covalent semiconductors, mostly silicon, by 0.11 eV on average (at worst 0.75 too low); 5 of H, Li and He in TiO₂, SnO₂ and In₂O₃ by 0.42 eV on average (at worst 1.15 too low); and 10 loosely measured ones, most in nitrides, by 0.43 eV on average (at worst 1.15 too low). HSE06 did about as well. None was of a halogen or in HfO₂, ZrO₂ or Al₂O₃, and a measured barrier can include trapping or be along a harder direction. The search can miss a lower form or path. A second one, with other random starts and twice the effort, moved 3 of 97 barriers by over 0.1 eV. VASP, on the same structures, came within 0.02 eV of 18 r²SCAN barriers of closed-shell defects in hosts with a gap, on average, and 0.11 at worst.", "migration_barrier_eV": {"r2SCAN": 0.68, "HSE06": 0.99}, "r2SCAN_barrier_is_for_travel": "in all three dimensions", "directions": {"about": "These are r²SCAN's as relaxed, and those by extent count from form A. Directions and planes are in the conventional cell, and stand for their equivalents, which together may span more dimensions than one path does. All but the lowest had a lighter search, and so are upper bounds.", "r2SCAN_barriers_by_extent_of_travel_eV": {"in all three dimensions": 0.69}, "if_it_never_rests_on_a_host_site": {"r2SCAN_barrier_eV": 0.54, "from_a_form_whose_r2SCAN_energy_is_eV": 0.15, "which_is": "B between the sites. Nearest to the guest are 1 Zn at 1.95 Å and 2 Te at 2.19 to 2.20 Å."}}, "path": {"about": "Structures and energies here are r²SCAN's as relaxed, before the final single points, and energies count from form A. A letter stands for all of a form's copies by symmetry, and a hop may be taken either way. Up to five of the lowest forms are listed, with those on the path. Other atoms than those named may lie well off their sites.", "forms": {"A": {"r2SCAN_energy_eV": 0.0, "is": "B 0.6 Å from a site of Zn, with a displaced Zn atom 1.9 Å from it. Nearest to the guest are 1 Zn at 1.94 Å and 3 Te at 2.31 to 2.32 Å."}, "B": {"r2SCAN_energy_eV": 0.15, "is": "B between the sites. Nearest to the guest are 1 Zn at 1.95 Å and 2 Te at 2.19 to 2.20 Å."}, "C": {"r2SCAN_energy_eV": 0.37, "is": "B between the sites. Nearest to the guest are 1 Zn at 1.97 Å and 1 Te at 2.03 Å."}, "D": {"r2SCAN_energy_eV": 0.62, "is": "B between the sites. Nearest to the guest are 4 Te at 2.57 to 2.62 Å and 6 Zn at 3.12 to 3.18 Å."}, "E": {"r2SCAN_energy_eV": 0.69, "is": "B between the sites. Nearest to the guest are 1 Zn at 2.37 Å, 3 Te at 2.75 to 2.83 Å and 3 Zn at 2.80 to 2.90 Å."}}, "hops": [{"hop": 1, "between": ["B", "A"], "largest_moves": "Zn by 1.1 Å and B by 0.8 Å", "r2SCAN_energies_along_it_eV": [0.15, 0.2, 0.31, 0.08, -0.03]}, {"hop": 2, "between": ["B", "C"], "largest_moves": "B by 1.3 Å", "r2SCAN_energies_along_it_eV": [0.15, 0.27, 0.65, 0.45, 0.37], "is_the_highest": true}, {"hop": 3, "between": ["C", "C"], "largest_moves": "B by 1.7 Å and Te by 1.6 Å", "r2SCAN_energies_along_it_eV": [0.38, 0.42, 0.61, 0.69, 0.63, 0.47, 0.37]}], "a_sequence_of_hops_that_repeats": [1, 2, 3, 2, 1], "at_the_highest_saddle": "Nearest to the guest are 1 Zn at 1.94 Å and 1 Te at 2.08 Å."}, "r2SCAN_as_relaxed_by_sites_in_the_supercell_eV": {"64": 0.68, "128": 0.69, "64, for the larger cell's form and saddle": 0.68}, "structures": {"about": "The cells are the host's r²SCAN ones. The atoms are those within 4.5 Å of the guest, in Å from it, as r²SCAN relaxed them. The saddle needn't lie beside the lowest form.", "space_group": "F-43m (216)", "conventional_cell_ang": [[6.114, 0.0, 0.0], [0.0, 6.114, 0.0], [0.0, 0.0, 6.114]], "supercell_ang": [[0.0, 12.227, 12.227], [12.227, 0.0, 12.227], [12.227, 12.227, 0.0]], "lowest_form": ["B 0.00 0.00 0.00", "Zn 1.12 -1.12 1.12", "Te -1.20 -1.56 -1.22", "Te -1.20 1.22 1.56", "Te 1.58 1.20 -1.20", "Zn -2.79 2.82 0.19", "Zn -2.79 -0.19 -2.82", "Zn 0.23 2.81 -2.81", "Zn -2.67 -3.27 0.33", "Zn -2.67 -0.33 3.27", "Zn 0.36 -3.27 -2.70", "Zn 0.36 2.70 3.27", "Zn 3.30 -0.33 -2.70", "Zn 3.30 2.70 0.33", "Te 2.53 -2.48 2.48"], "highest_saddle": ["B 0.00 0.00 0.00", "Zn 0.68 -0.68 -1.68", "Te -1.14 1.23 1.24", "Te 2.00 -1.94 0.69", "Te 2.34 0.99 -2.61", "Zn -2.48 2.54 -0.85", "Te -0.97 -2.33 -2.66", "Zn -2.60 -0.76 2.47", "Zn 0.84 2.68 2.49", "Zn 0.62 -3.62 2.21", "Zn 3.67 -0.56 2.21", "Zn -2.39 -3.68 -0.85", "Te -0.89 -2.15 3.83"]}, "warnings_in_any_run_including_those_set_aside": {"cutoff_below_recommended": "The cutoff of 420 eV is below the recommended 500 eV.", "barrier_in_doubt": "The path is highest at an end point, so it has no barrier, to the accuracy of force_tolerance.", "neb_end_point": "The last end point has a residual force of 0.05 eV/Å, so the barrier from this end point is underestimated.", "lost_moment": "An atom or the cell lost its initial magnetic moment."}, "run_times": ["a first look at one charge, with several r²SCAN relaxations side by side, in our DFT code (65 atoms): 1,317 s on 16 vCPUs (AMD EPYC).", "a stretch of the search, which is many r²SCAN relaxations and elastic bands, in our DFT code, 5 runs (65 to 129 atoms): 4,813 to 6,661 s each on 16 vCPUs (AMD EPYC).", "r²SCAN single point, in our DFT code, 2 runs (65 atoms): 105 to 124 s each on 16 vCPUs (AMD EPYC).", "r²SCAN single point, at the higher cutoff and on the finer mesh, in our DFT code, 5 runs (129 atoms): 219 to 255 s each on 16 vCPUs (AMD EPYC).", "relaxations in r²SCAN and then in HSE06, in our DFT code, 2 runs (65 atoms): 365 to 432 s each on 16 vCPUs (AMD EPYC).", "elastic bands in r²SCAN and then in HSE06, with their ends' relaxations, in our DFT code, 3 runs (65 atoms): 721 to 1,280 s each on 32 vCPUs (AMD EPYC, Intel Xeon).", "HSE06 single point, in our DFT code (65 atoms): 312 s on 16 vCPUs (AMD EPYC).", "r²SCAN single points that test a closed shell against spin-polarised states, in our DFT code (129 atoms): 601 s on 16 vCPUs (AMD EPYC).", "r²SCAN and HSE06 single points that test a closed shell against spin-polarised states, in our DFT code, 2 runs (65 atoms): 2,293 to 2,418 s each on 16 vCPUs (AMD EPYC)."]}